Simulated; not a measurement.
{"formula": "In3SnBi4", "space_group": "C2/m", "property": "relaxed structure and formation energy", "method": {"name": "r²SCAN+rVV10", "program": "dft"}, "notes": ["DFT took every step of the relaxation. No distortion of lower symmetry was looked for, except any that an order of spins or orbitals brings, so the crystal may be unstable against one.", "The hull is built from a list of measured and predicted phases of these elements, in the same method. Most of those were relaxed by a learned potential and then loosely by DFT, which in a few left the potential's cell as it was.", "Without spin–orbit coupling, which lowers free atoms of Tl, Pb, Bi and Po, the cohesive energy is too high.", "The states at the Fermi level are averaged over about 0.1 eV.", "A label such as In1 counts that element's sites, in the structure's order.", "The formation energy is relative to fcc In, grey Sn and rhombohedral Bi.", "Our list of phases has no other structure of this formula, so none was compared."], "caution": "Some of these results are doubtful; see the notes after them.", "values": {"formation_energy_eV_per_atom": 0.089, "energy_above_hull_meV_per_atom": 119, "cohesive_energy_eV_per_atom": 2.61, "band_gap_eV": 0.0, "states_at_fermi_level_per_eV_per_atom": 0.47, "unenhanced_sommerfeld_coefficient_mJ_per_K2_per_mol_of_atoms": 1.1, "density_g_per_cm3": 8.96, "volume_Å3_per_atom": 30.08, "magnetic_order": "none", "formation_energy_with_spin_orbit_eV_per_atom": 0.088, "band_gap_with_spin_orbit_eV": 0.0, "states_at_fermi_level_with_spin_orbit_per_eV_per_atom": 0.46, "dimensions_of_bonding": 3, "is_polar": false, "nearest_neighbours_Å": {"In–Bi": 3.08, "In–Sn": 3.2}, "neighbours": {"In1": "4 Bi (2 at 3.20 and 2 at 3.36 Å) and 4 Sn at 3.20 Å", "In2": "4 Bi (1 at 3.08, 2 at 3.18 and 1 at 3.32 Å) and 4 In (2 at 3.08 and 2 at 3.33 Å)", "Sn": "4 In at 3.20 Å and 4 Bi at 3.26 Å", "Bi1": "2 In at 3.20 and 3.36 Å, 2 Sn at 3.26 Å and 4 Bi (2 at 3.32 and 2 at 3.58 Å)", "Bi2": "4 In (1 at 3.08, 2 at 3.18 and 1 at 3.32 Å) and 4 Bi (2 at 3.32 and 2 at 3.58 Å)"}, "lowest_mixture_of_other_formulas": [{"formula": "InBi", "space_group": "F-43m", "share_of_atoms": 0.75, "formation_energy_eV_per_atom": -0.04, "structure_is_from": "the Materials Project"}, {"formula": "Bi", "share_of_atoms": 0.125}, {"formula": "Sn", "share_of_atoms": 0.125}], "energy_above_that_mixture_meV_per_atom": 119}, "structure": {"cell": {"a": 23.771, "b": 4.503, "c": 4.556, "beta": 99.31}, "sites": [["In", "2a", 0, 0, 0], ["In", "4i", 0.2494, 0, 0.2686], ["Sn", "2d", 0, 0.5, 0.5], ["Bi", "4i", 0.1004, 0, 0.6103], ["Bi", "4i", 0.345, 0, 0.8873]], "relaxed_in": "r²SCAN+rVV10", "before_relaxation": {"source": "a calculated one from the Alexandria database", "space_group": "C2/m", "cell": {"a": 21.794, "b": 5.136, "c": 4.4, "beta": 101.2}, "sites": [["In", "2a", 0, 0, 0], ["In", "4i", 0.244, 0, 0.2462], ["Sn", "2d", 0, 0.5, 0.5], ["Bi", "4i", 0.116, 0, 0.6186], ["Bi", "4i", 0.3655, 0, 0.8699]]}}, "notes_on_the_results": {"notes": ["The values with spin–orbit coupling rest on a further run, with no atom moved. All the others leave it out. The coupling's change in the states at the Fermi level is only rough, above all near a band's edge, since its tetrahedra aren't corrected for the bands' curvature.", "The crystal's relaxation moved far from the starting structure.", "The InBi in the mixture lies 13 meV per atom below a measured form, which is in space group P4/nmm (COD 9008957).", "No lower state came from starting with parallel or opposed spins."], "on_the_method": {"known_error": "On compounds with a large volume per atom in our tests, it missed measured formation enthalpies by 0.06 eV per atom and volumes by 1.7% on average. Its competing phases and elements may have used any of our builds. Put on one zero, their energies agreed within 0.13 meV per atom in nine of ten, but about one magnetic run in fifty ended in another state."}}, "run_times": {"relaxation_and_ground_state": ["The learned potential PET-MAD, first guess at the structure, which DFT may not use (8 atoms): 11 s on 4 vCPUs (AMD EPYC).", "r²SCAN+rVV10 single point, 8 runs (8 atoms): from 10 s (160 k-points, light settings) to 27 s (48 k-points, spin-polarised) on 4 vCPUs (Intel Xeon), summing to 1.9 min.", "r²SCAN+rVV10 single point, 16 runs: from 4 s (8 atoms, 128 k-points, spin-polarised, light settings) to 19 s (16 atoms, 80 k-points, spin-polarised, light settings) on 16 vCPUs, summing to 2.9 min.", "r²SCAN+rVV10 relaxation, 7 runs (8 atoms): from 9 s (60 k-points, 2 steps) to 53 s (432 k-points, 11 steps) on 16 vCPUs, summing to 2.6 min.", "r²SCAN+rVV10 single point with band energies (8 atoms, 200 k-points, bands at 222 k-points): 19 s on 16 vCPUs (Intel Xeon).", "r²SCAN+rVV10 single point with density of states (8 atoms, 100 k-points, 800-point k-mesh for the density of states): 8 s on 16 vCPUs (AMD EPYC).", "r²SCAN+rVV10+SOC single point with density of states (8 atoms, 100 k-points, 800-point k-mesh for the density of states): 67 s on 16 vCPUs (Intel Xeon).", "Together these used 2.0 vCPU-hours."]}}